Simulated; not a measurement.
{"formula": "Sc2Ni2Bi", "space_group": "P4/mbm", "property": "plasma frequency and Fermi velocity", "method": {"name": "r²SCAN", "program": "The DFT code and BoltzTraP2 26.3.1", "known_error": "In our tests on 28 metals, its plasma frequencies missed the measured ones by 13% in the median and were mostly too high, most of all in the magnets Fe and FeSn, at 1.7 and 2.6 times the measured."}, "notes": ["BoltzTraP2 interpolated the bands from 1900 irreducible k-points. The sums over the Fermi surface are at 300 K, without spin–orbit coupling. The plasma frequency is Drude's, unscreened. All electrons are taken to have one mean free path λ, which isn't calculated. Correlations that make electrons heavier are left out."], "structure": {"cell": {"a": 7.229, "c": 3.367}, "sites": [["Sc", "4g", 0.1628, 0.6628, 0], ["Ni", "4h", 0.3782, 0.8782, 0.5], ["Bi", "2b", 0, 0, 0.5]], "relaxed_in": "r²SCAN", "starting_structure": "a calculated one from the Alexandria database"}, "values": {"plasma_frequency_eV": 4.56, "rms_fermi_velocity_1e5_m_per_s": 4.59, "resistivity_times_mean_free_path_1e-16_ohm_m2": 12.1, "lowest_plasma_frequency_eV": 2.99, "highest_plasma_frequency_eV": 6.67, "resistivity_times_mean_free_path_along_best_axis_1e-16_ohm_m2": 6.18, "resistivity_times_mean_free_path_along_worst_axis_1e-16_ohm_m2": 23.4}, "ground_state": {"method": "r²SCAN", "program": "dft", "energy_above_hull_meV_per_atom": 145, "magnetic_order": "none"}, "notes_on_the_results": {"notes": ["The plasma frequency is 2.99 eV in the ab plane and 6.67 along c, with a root mean square of 4.56. On their own k-mesh, these sums have 0.66 states per eV and atom at the Fermi level.", "The resistivity times λ is 23.4 × 10⁻¹⁶ Ω m² in the ab plane and 6.18 along c, with a harmonic mean of 12.1."]}, "run_times": {"this_property": ["r²SCAN single point with band energies (10 atoms, 252 k-points, bands at 54 k-points): 15 s on 4 vCPUs (AMD EPYC).", "r²SCAN single point with band energies, 9 runs (10 atoms, 252 k-points): from 9 s (bands at 300 k-points) to 21 s (bands at 950 k-points) on 16 vCPUs, summing to 2.2 min.", "BoltzTraP2, band interpolation and Boltzmann transport, 5 runs (10 atoms, 8 bands): from 5 s (54 irreducible k-points) to 40 s (1,900 irreducible k-points) on 4 vCPUs (AMD EPYC), summing to 65 s.", "Together these used 40 vCPU-minutes."]}}